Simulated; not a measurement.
{"formula": "Na2CaPuBr8", "space_group": "P2/m", "property": "magnetic ground state among collinear orders", "method": {"name": "r²SCAN+U (U = 1 eV on Pu)", "program": "dft", "known_error": "Our tests don't give its error for the magnetic order of a compound of Np or Pu, and it can choose the wrong order, or give one to a crystal that really has none."}, "notes": ["The moments are spins alone, and a site's is that within a sphere whose radius is about 0.4 of its atom's shortest bond.", "A label such as Br2 counts that element's sites, in the structure's order.", "The values with spin–orbit coupling rest on a further run, with no atom moved and the spins started along c. All the others leave it out. A small change in an actinide's spin doesn't show that the coupling matters little.", "The moments on plutonium are the spins alone, without the orbital moment, which opposes the spin and is usually as large or larger. The real moments on plutonium, and their order, may be quite different, or they may vanish."], "caution": "Some of these results are doubtful; see the notes after them.", "values": {"magnetic_order": "ferromagnetic", "kind_of_order_is_decided_in_this_method": false, "net_moment_μB_per_formula_unit": 4.0, "magnetisation_T": 0.12, "site_moments_μB": {"Pu": 4.05, "Br2": -0.04, "Br3": -0.04}, "with_spin_orbit": {"sizes_of_spin_moments_μB": {"Pu": 3.84}, "net_spin_moment_μB_per_formula_unit": 3.88}, "without_it_on_the_same_k_points": {"sizes_of_spin_moments_μB": {"Pu": 4.05}, "net_spin_moment_μB_per_formula_unit": 4.0}, "list_of_orders": [{"order": "spins opposed in all of the Pu–Pu pairs at 6.60 Å, none at 6.98 Å and none at 8.70 Å", "energy_meV_per_magnetic_atom": -0.5}, {"order": "spins opposed in none of the Pu–Pu pairs at 6.60 Å, all at 6.98 Å and none at 8.70 Å", "energy_meV_per_magnetic_atom": -0.5}, {"order": "spins opposed in all of the Pu–Pu pairs at 6.60 Å, all at 6.98 Å and none at 8.70 Å", "energy_meV_per_magnetic_atom": -0.3}, {"order": "parallel spins", "energy_meV_per_magnetic_atom": 0}]}, "structure": {"cell": {"a": 6.6, "b": 8.703, "c": 6.983, "beta": 92.86}, "sites": [["Na", "2i", 0, 0.2373, 0], ["Ca", "1g", 0.5, 0, 0.5], ["Pu", "1h", 0.5, 0.5, 0.5], ["Br", "2m", 0.2378, 0, 0.1748], ["Br", "2n", 0.2453, 0.5, 0.1748], ["Br", "4o", 0.2723, 0.2648, 0.6531]], "relaxed_in": "r²SCAN+U (U = 1 eV on Pu)", "starting_structure": "a calculated one from the Alexandria database"}, "ground_state": {"method": "r²SCAN+U", "program": "dft", "energy_above_hull_meV_per_atom": 37}, "notes_on_the_results": {"notes": ["By their coarse meshes of k-points, the list's energies can be several meV off.", "The magnetic order is undecided, since the lowest states are too close to rank with confidence. One of them has opposed spins and no net moment, and the values are for another.", "This is the lowest state found from eight collinear starts. The list's distances and energies, per Pu, are from rougher runs with fewer k-points, on the structure relaxed from parallel spins. With the full k-points, and relaxed only where that promised a gain, the best other state lies within 0.1 meV per Pu of it. The list leaves out further states, from +0.5 up.", "An order of the f orbitals strains the crystal by up to 0.7% and shifts atoms by up to 0.04 Å, which is averaged out in the structure that is given.", "The electrons with a U may settle in several states, and this is the lowest that a search found in this cell. The orbitals with a U have less symmetry than the starting structure, and the atoms were free to follow."]}}